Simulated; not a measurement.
{"formula": "(H3O)BePO4", "space_group": "Pna2_1", "property": "refractive index and optical absorption", "method": {"name": "r²SCAN by independent particles, moved to HSE06's gap, without excitons, local fields, phonons or spin–orbit coupling", "program": "dft", "known_error": "In our tests on 54 crystals with direct gaps over 1.2 eV, it missed the refractive index measured below the gap by 3% on average, while Abbe numbers were about a quarter too high, and absorption near the edge was often only half the measured."}, "notes": ["The onsets share the error of HSE06's gap. In our tests on 19 crystals other than halides to which it gave over 6 eV, HSE06 missed the measured gap, mostly an edge of absorption, by 0.65 eV on average, and was usually too narrow.", "The remaining notes are on the crystal's structure and ground state.", "The gap in r²SCAN is typically 20 to 30% too narrow, by our tests."], "values": {"refractive_index_at_long_wavelengths": 1.55, "electronic_permittivity": 2.41, "refractive_index_at_589_nm": 1.56, "refractive_index_at_589_nm_by_polarisation": {"along a": 1.59, "along b": 1.54, "along c": 1.55}, "birefringence_at_long_wavelengths": 0.053, "birefringence_at_589_nm": 0.054, "abbe_number": 95, "onset_of_direct_absorption_at_1_per_μm_eV": 8.73, "onset_above_band_gap_eV": 1.22, "onset_of_direct_absorption_at_10_per_μm_eV": 9.46, "direct_absorption_at_589_nm_per_μm": 0, "efficiency_of_an_ideal_solar_cell_0.5_μm_thick_by_direct_absorption_percent": 0.0}, "structure": {"cell": {"a": 8.228, "b": 8.583, "c": 4.915}, "sites": [["Be", "4a", 0.1719, 0.108, 0], ["H", "4a", 0.0479, 0.307, 0.3387], ["H", "4a", 0.0902, 0.6388, 0.0808], ["H", "4a", 0.1159, 0.3922, 0.6167], ["P", "4a", 0.1983, 0.9335, 0.5091], ["O", "4a", 0.0186, 0.9089, 0.5183], ["O", "4a", 0.0226, 0.3213, 0.5331], ["O", "4a", 0.208, 0.2863, 0.0892], ["O", "4a", 0.2431, 0.4835, 0.7201], ["O", "4a", 0.2477, 0.5657, 0.2049]], "relaxed_in": "r²SCAN", "starting_structure": "a calculated one from the Open Quantum Materials Database"}, "ground_state": {"method": "r²SCAN", "program": "dft", "energy_above_hull_meV_per_atom": 12, "magnetic_order": "none"}, "notes_on_the_results": {"notes": ["Every transition is moved up by 1.24 eV, which makes the least direct gap 7.51 eV, as in HSE06. That is also its band gap.", "The transition across r²SCAN's least direct gap, at Γ, is forbidden or nearly so: its Kane energy 2|p|²/m is under 0.01 eV. The first transition at that point whose mean Kane energy is 1 eV or more lies 1.47 eV higher.", "Direct absorption that is under 1 per μm, but can still matter in a thick piece, begins at the least direct gap of 7.51 eV.", "Some polarisation reaches 1 per μm at 8.54 eV, and at 8.96 eV all of them do, a spread of 0.42 eV. By axis, it is first reached at 8.78 eV along a, 8.96 eV along b and 8.54 eV along c.", "Up to 15 eV, the mean ε₂, smoothed by 0.1 eV, has a peak of 3.0 at 12.8 eV."]}, "run_times": {"this_property": ["HSE06 single point (40 atoms, 16 k-points): 25 s on 16 vCPUs (Intel Xeon).", "r²SCAN single point with independent-particle optics (40 atoms, 54 k-points, 175 bands, k·p interpolation between the k-points): 3.0 min on 4 vCPUs (Intel Xeon).", "r²SCAN single point with independent-particle optics (40 atoms, 54 k-points, 1 k-point for the optics, 67 empty bands): 62 s on 4 vCPUs (Intel Xeon).", "Together these used 23 vCPU-minutes."]}}